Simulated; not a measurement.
{"formula": "BaCuInP2", "space_group": "C2/m", "property": "electric field gradients and quadrupole couplings", "method": {"name": "r²SCAN", "program": "dft", "known_error": "In our tests on 74 crystals, 83 quadrupole couplings of various elements lay typically 10% from the measured ones, and within 25% four times in five, though small ones can be far off."}, "notes": ["The gradients are for atoms at rest. Vzz is the tensor's principal value of largest size. A coupling is the size of eQVzz/h, for the isotope's tabulated quadrupole moment Q (Stone, IAEA, INDC(NDS)-0833, 2021). A site's number counts its element's sites in the structure's order.", "Spin–orbit coupling is left out, which can move the gradients at and beside In. In our tests it moved some heavy elements' by next to nothing, and Bi's in Bi₂Se₃ by over half."], "caution": "Some of these results are doubtful; see the notes after them.", "structure": {"cell": {"a": 12.909, "b": 4.181, "c": 9.153, "beta": 98.58}, "sites": [["Ba", "4i", 0.164, 0, 0.1852], ["Cu", "4i", 0.1696, 0, 0.5686], ["In", "4i", 0.4481, 0, 0.315], ["P", "4i", 0.1292, 0, 0.8271], ["P", "4i", 0.3601, 0, 0.5631]], "relaxed_in": "r²SCAN", "starting_structure": "a calculated one from the Alexandria database"}, "values": {"sites": {"Ba": {"Vzz_1e21_V_per_m2": -10.5, "asymmetry": 0.28, "isotope": "137Ba", "quadrupole_coupling_size_MHz": 60.1, "highest_NQR_line_MHz": 30.4}, "Cu": {"Vzz_1e21_V_per_m2": 2.31, "asymmetry": 0.02, "Vzz_axis": "towards a neighbouring P", "isotope": "63Cu", "quadrupole_coupling_size_MHz": 12.3, "highest_NQR_line_MHz": 6.14}, "In": {"Vzz_1e21_V_per_m2": 7.38, "asymmetry": 0.29, "isotope": "115In", "quadrupole_coupling_size_MHz": 138, "highest_NQR_line_MHz": 22.8}, "P1": {"Vzz_1e21_V_per_m2": -3.43, "asymmetry": 0.85}, "P2": {"Vzz_1e21_V_per_m2": 5.12, "asymmetry": 0.76}}}, "ground_state": {"method": "r²SCAN", "program": "dft", "energy_above_hull_meV_per_atom": 63, "magnetic_order": "none"}, "notes_on_the_results": {"notes": ["By Löwdin's projections, Cu's d orbitals hold 9.75 electrons, and dxy + dx²−y² − (dxz + dyz)/2 − dz² is −0.02, with z along the axis of Vzz. These counts move charge from anions to cations, so they compare only between sites with like neighbours, and to about 0.03 electron. A positive imbalance makes Vzz more positive, but uneven p orbitals, which aren't counted, often outweigh it.", "Where the asymmetry is near 1, Vzz's sign and axis say little.", "The remaining notes are on the crystal's structure and ground state.", "In r²SCAN, a gap as narrow as this crystal's is often half the real one, or less."]}, "run_times": {"this_property": ["r²SCAN single point with electric field gradients (10 atoms, 162 k-points): 17 s on 4 vCPUs (AMD EPYC).", "r²SCAN single point (10 atoms, 162 k-points): 26 s on 4 vCPUs (AMD EPYC).", "Together these used 2.9 vCPU-minutes."]}}